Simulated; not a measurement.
{"formula": "Ba2AuGe3", "space_group": "P-6m2", "property": "relaxed structure and formation energy", "method": {"name": "r²SCAN", "program": "dft", "known_error": "On alloys and other crystals with few anions or none in our tests, it missed measured formation enthalpies by 0.05 eV per atom and volumes by 1.5% on average. Its competing phases and elements may have used any of our builds. Put on one zero, their energies agreed within 0.13 meV per atom in nine of ten, but about one magnetic run in fifty ended in another state."}, "notes": ["A learned potential took the relaxation's first steps, and DFT finished it. No distortion of lower symmetry was looked for, except any that an order of spins or orbitals brings, so the crystal may be unstable against one.", "The values with spin–orbit coupling rest on a further run, with no atom moved and the spins started along c. All the others leave it out.", "The hull is built from a list of measured and predicted phases of these elements, in the same method. Most of those were relaxed by a learned potential and then loosely by DFT, which in a few left the potential's cell as it was.", "In our tests the cohesive energies of 22 transition metals missed by 0.4 eV per atom on average, and a compound carries its elements' errors in proportion.", "The states at the Fermi level are averaged over about 0.1 eV.", "A label such as Ge1 counts that element's sites, in the structure's order.", "The formation energy is relative to bcc Ba, fcc Au and diamond Ge."], "caution": "Some of these results are doubtful; see the notes after them.", "values": {"formation_energy_eV_per_atom": -0.626, "energy_above_hull_meV_per_atom": 105, "cohesive_energy_eV_per_atom": 3.82, "band_gap_eV": 0.0, "states_at_fermi_level_per_eV_per_atom": 0.78, "unenhanced_sommerfeld_coefficient_mJ_per_K2_per_mol_of_atoms": 1.84, "density_g_per_cm3": 6.72, "volume_Å3_per_atom": 28.39, "magnetic_order": "ferromagnetic", "kind_of_order_is_decided_in_this_method": false, "formation_energy_with_spin_orbit_eV_per_atom": -0.634, "band_gap_with_spin_orbit_eV": 0.0, "states_at_fermi_level_with_spin_orbit_per_eV_per_atom": 0.62, "dimensions_of_bonding": 3, "is_polar": false, "nearest_neighbours_Å": {"Au–Ge": 2.58, "Ge–Ge": 2.58, "Ba–Au": 3.53}, "neighbours": {"Ba": "3 Au at 3.53 Å and 9 Ge (3 at 3.53 and 6 at 3.61 Å)", "Au": "3 Ge at 2.58 Å and 6 Ba at 3.53 Å", "Ge1": "3 Ge at 2.58 Å and 6 Ba at 3.61 Å", "Ge2": "3 Au at 2.58 Å and 6 Ba at 3.53 Å", "Ge3": "3 Ge at 2.58 Å and 6 Ba at 3.61 Å"}, "lowest_mixture_of_other_formulas": [{"formula": "Ba3Au2Ge4", "space_group": "C2/m", "share_of_atoms": 0.75, "formation_energy_eV_per_atom": -0.721, "structure_is_from": "Alexandria"}, {"formula": "BaGe2", "space_group": "Pnma", "share_of_atoms": 0.25, "formation_energy_eV_per_atom": -0.631, "structure_is_from": "the Materials Project"}], "energy_above_that_mixture_meV_per_atom": 73}, "structure": {"cell": {"a": 4.461, "c": 9.887}, "sites": [["Ba", "2g", 0, 0, 0.2443], ["Au", "1c", "1/3", "2/3", 0], ["Ge", "1d", "1/3", "2/3", 0.5], ["Ge", "1e", "2/3", "1/3", 0], ["Ge", "1f", "2/3", "1/3", 0.5]], "relaxed_in": "r²SCAN", "before_relaxation": {"source": "a guess, made by putting other elements into another crystal's structure, and relaxing or resizing it with learned potentials", "space_group": "P-6m2", "cell": {"a": 4.469, "c": 9.813}, "sites": [["Ba", "2g", 0, 0, 0.2445], ["Au", "1c", "1/3", "2/3", 0], ["Ge", "1d", "1/3", "2/3", 0.5], ["Ge", "1e", "2/3", "1/3", 0], ["Ge", "1f", "2/3", "1/3", 0.5]]}}, "notes_on_the_results": {"notes": ["Its moments are too faint for the states to be ranked, so the kind of order isn't decided.", "The crystal lies 105 meV per atom above another structure of this formula, one from OQMD in space group Fmmm. That structure has a formation energy of −0.731 eV per atom and 27.9 Å³ per atom, and is listed with 12 atoms in its primitive cell. On its own mesh of k-points, that structure's gap is zero in r²SCAN.", "The relaxed crystal is itself among the listed phases, one built by analogy with a form of Ba₂AuSi₃.", "DFT often gives a metal weak moments that the real one lacks, so this one's may not be real.", "Spin–orbit coupling's change in the states at the Fermi level is so large that it may come from a sharp peak in the density of states, and is then unreliable."]}, "run_times": {"relaxation_and_ground_state": ["The learned potential PET-MAD, first guess at the structure, which DFT may not use (6 atoms): 11 s on 4 vCPUs (AMD EPYC).", "r²SCAN single point, 8 runs: from 15 s (6 atoms, 75 k-points, spin-polarised) to 45 s (6 atoms, 605 k-points, spin-polarised) on 4 vCPUs (Intel Xeon), summing to 3.6 min.", "r²SCAN single point, 2 runs (12 atoms, 128 k-points, spin-polarised, light settings): 9 to 22 s each on 16 vCPUs.", "r²SCAN relaxation, 2 runs (6 atoms, spin-polarised, 5 steps): 29 s (324 k-points) and 36 s (605 k-points) on 16 vCPUs (Intel Xeon).", "r²SCAN single point with band energies (6 atoms, 605 k-points, bands at 128 k-points, spin-polarised): 26 s on 16 vCPUs (Intel Xeon).", "r²SCAN single point with density of states (6 atoms, 147 k-points, 1,176-point k-mesh for the density of states, spin-polarised): 69 s on 4 vCPUs (Intel Xeon).", "r²SCAN+SOC single point with density of states (6 atoms, 147 k-points, 1,176-point k-mesh for the density of states): 39 s on 16 vCPUs (Intel Xeon).", "Together these used 63 vCPU-minutes."]}}